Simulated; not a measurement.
{"formula": "Cs2CuF5", "space_group": "P4/mmm", "property": "magnetic ordering temperature, exchange couplings and magnons", "method": {"name": "r²SCAN fit to collinear orders' energies, with a classical Monte Carlo", "program": "The DFT code and UppASD 6.0.2", "known_error": "Our tests had too few crystals with such spins to give its error."}, "notes": ["The couplings are from the energies of collinear orders, with the relaxed crystal held. 14 runs were made, in cells of up to 32 atoms. The k-meshes have 16 to 36 points.", "The Curie–Weiss temperature is much rougher than an ordering temperature, and can have the wrong sign where couplings compete.", "With the same couplings, quantum spins S would have mean-field and Curie–Weiss temperatures (S + 1)/S times as large as these classical ones.", "The remaining notes are on the crystal's structure and ground state.", "r²SCAN can choose the wrong magnetic order, or give one to a crystal that really has none."], "caution": "Some of these results are doubtful; see the notes after them.", "structure": {"cell": {"a": 6.574, "c": 3.917}, "sites": [["Cs", "2e", 0, 0.5, 0.5], ["Cu", "1a", 0, 0, 0], ["F", "1b", 0, 0, 0.5], ["F", "4j", 0.202, 0.202, 0]], "relaxed_in": "r²SCAN", "starting_structure": "a calculated one from the Alexandria database"}, "values": {"neel_temperature_K": null}, "ground_state": {"method": "r²SCAN", "program": "dft", "energy_above_hull_meV_per_atom": 0, "magnetic_order": "antiferromagnetic"}, "notes_on_the_results": {"notes": ["This fit gave KCuF₃ five times its measured temperature, so with spins on Cu none of the figures below is given as a value.", "They are fitted to E = −Σ J e·e over pairs of unit vectors, so a positive J favours parallel spins. There are 4 couplings, out to 7.8 Å, which take in those of longer bonds. Of the couplings, 2 are too small to tell from none, and taken as none. The fit misses the energies by 0.36 meV per spin, where those energies span 170 meV per spin. The spins are Cu 2.0 μB, by the orders' net moments.", "The chief couplings in meV, each with the first atom's number of such neighbours and how their spins lie: Cu–Cu −82.9 (2 at 3.92 Å, opposed), −5.7 (2 at 7.83 Å, parallel).", "All of one atom's couplings add up to: Cu +154 meV. In such a sum each counts as positive where it favours this order. In the model, parallel spins lie 166 meV per spin above this order, with the structure held.", "In the model this order is stable against every small turn, so no spiral, canting or other order lies lower.", "In a classical Monte Carlo (UppASD) it orders at 19 K, against 597 K in mean field. Its couplings of over a twentieth of the strongest join the spins only into chains. The Monte Carlo's figure then rests on what little holds the order together, and on the shape of the sample that was simulated, so it isn't given as a value. Whether and where the real crystal orders would also depend on quantum fluctuations and on the anisotropy, which is left out. The Curie–Weiss temperature is −685 K for these classical spins.", "Magnons, by UppASD's linear spin-wave theory without anisotropy: their band is 143 meV wide, and long waves travel at 84 km/s in the fastest direction. The long waves' speed in the slowest direction couldn't be settled.", "The remaining notes are on the crystal's structure and ground state.", "Without a U, the gap in r²SCAN of a compound with moments on an open d shell can be several times too narrow."]}, "run_times": {"this_property": ["r²SCAN single point, 12 runs (spin-polarised): from 13 s (16 atoms, 3×3×3 k-mesh) to 49 s (32 atoms, 16 k-points) on 4 vCPUs (Intel Xeon), summing to 4.8 min.", "r²SCAN single point, 2 runs (32 atoms, 18 k-points, spin-polarised): 11 to 18 s each on 16 vCPUs (Intel Xeon).", "UppASD, classical Heisenberg Monte Carlo temperature scan with the model's ground state and spin waves (2 spins and 4 couplings per cell, supercells of some thousands of spins): 24 s on 16 vCPUs (AMD EPYC).", "Together these used 33 vCPU-minutes."]}}